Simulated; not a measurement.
{"material": "amorphous SiO₂/largely crystalline HfO₂ with an oxide layer of 75% Gd and 25% Ge", "family": "dipole layers between amorphous silica and largely crystalline hafnia", "design": {"dopant": "Ge", "codopant": "Gd", "share": 75}, "added_cations_1e14_per_cm2": {"Gd": 5.44, "Ge": 1.81}, "method": "Learned potentials made this structure. NEP89 quenched the two films, and PET-MAD relaxed them, and then, with every mass set to 25 u, melted the middle of the stack at 5000 K, held it at 3200 K for 4.5 ps, cooled it to 1400 K in 9 ps and then to 100 K, and relaxed it. r²SCAN in VASP at 420 eV (PAW, Γ point, dipole correction) then relaxed it for up to 12 steps, towards 0.12 eV/Å. Atoms tagged 0 stayed where the potentials put them, and those tagged 2 moved as one body. A threshold shift is the vacuum step of a blank, which is the same stack with a layer of HfO₂, less this stack's. The learned potential is poor for open 4f shells, so it melted Y in place of Gd, and only the DFT relaxation tells the two apart. There Gd is trivalent, with its 4f electrons held in the core, so their levels are left out of the gap. Our DFT code has no PAW file of Eu, Gd or Yb with 4f in the core, so VASP calculated these cells. The undoped ones are our DFT code's.", "check_against_measurements": "This method missed its check: for six elements, differences between mean shifts were 0.32 V off, where 0.25 was allowed and predicting no change gives 0.44. That supports a large change's direction, and not its size. The other quantities are unchecked. Measured with Gd alone, in other stacks: about −0.35 V from a cap of unknown dose, though +0.11 V without the gate's silicon overlayer (Caraveo-Frescas et al., Applied Physics Letters, 2012). No measured shift was compared for Ge.", "limits": "There is no silicon channel, gate metal or fixed charge, and the layer was put at the interface by hand. The potentials have no explicit long-range electrostatics. PET-MAD's energies favour large dipoles more than r²SCAN's do, so it probably exaggerates differences between layers. The slab's free faces can set its gap. The melt's height is fixed by an assumed volume for each oxide, which the added thickness mostly repeats.", "note": "This is one small glass. Its step scatters from glass to glass by 0.6 to 1.2 V, depending on the layer, so only the mean of many is a prediction. A state's shares are of its weight inside VASP's PAW spheres, and another division would give other shares.", "zero_of_the_shifts": "The blank only adds HfO₂ to HfO₂, which should shift nothing, yet its vacuum step lies 0.26 ± 0.05 V from that of the stack with no layer, for an unknown cause. So the zero of these shifts is unsure by about that much, and those from the blank were mostly more negative than the measured ones.", "threshold_shift_of_all_cells_V": {"mean": -0.382, "standard_error": 0.074, "cells": 127, "mean_from_the_stack_with_no_layer": -0.122}, "r2SCAN": {"vacuum_step_hafnia_less_silica_eV": -0.09, "slab_gap_eV": 4.071, "highest_filled_state_shares": {"O": 0.93, "Si": 0.0, "Hf": 0.07, "Gd": 0.0, "Ge": 0.0}, "lowest_empty_state_shares": {"O": 0.34, "Si": 0.06, "Hf": 0.37, "Gd": 0.14, "Ge": 0.09}, "threshold_shift_V": -1.324, "largest_force_left_eV_per_angstrom": 0.076, "dopants": {"Gd": {"effective_coordination_number": 4.91, "oxygen_bond_angstrom": 2.257, "share_of_its_oxygens_on_Si": 0.36, "share_of_its_oxygens_on_Hf": 0.56}, "Ge": {"effective_coordination_number": 3.97, "oxygen_bond_angstrom": 1.757, "share_of_its_oxygens_on_Si": 0.12, "share_of_its_oxygens_on_Hf": 0.62}}, "Si_O_Si_bridges": 42, "oxygens_on_one_Si": 12, "O_O_bonds": 0}, "structure_from_the_learned_potentials": {"cell_angstrom": [10.5, 10.5, 29.0], "elements": "O O O O O Si Si O Si Si Si O Si Si O O O Si O Si Si O O Si Si Si O O O O O Si O O O O O O O O Si O O O Si O O O O O O O O Si O O O Si Si O Si Si Si O Si O Si O O O O O Hf O O O Hf O Hf O O O O O O O Hf O O O Hf Hf O O O O Hf O O O O O O Hf Hf O Hf O Hf O O Hf O O Hf Hf O O Hf O Hf O Hf O Hf O Hf O O Hf O Hf O O Hf O O O O O O O Hf Hf Gd O O O Gd O O O O O O O O Gd Gd O O Gd Ge Ge Gd", "tags": "101011000000111100101101001100010011001110100001010111001011010010110110211222221212112212212221212111111112222111222112211211122212121221211211111111111111111111111", "positions_angstrom": [[5.088, 7.667, 11.353], [6.463, 9.793, 5.159], [7.492, 2.402, 12.038], [7.145, 3.904, 5.54], [5.737, 6.366, 13.501], [9.439, 0.766, 8.922], [5.062, 9.721, 5.997], [4.737, 3.018, 6.083], [2.286, 0.317, 6.077], [1.471, 7.931, 7.346], [6.609, 5.971, 8.432], [3.157, 4.156, 7.813], [1.903, 5.552, 11.923], [8.557, 3.628, 11.778], [1.431, 8.273, 8.978], [0.52, 6.267, 12.229], [5.326, 6.929, 8.057], [5.747, 4.28, 6.275], [3.2, 6.288, 12.568], [3.699, 2.698, 7.273], [1.335, 9.677, 9.824], [4.334, 1.226, 11.023], [3.79, 0.089, 5.441], [0.654, 2.971, 13.159], [8.681, 3.822, 6.108], [6.807, 9.943, 8.426], [10.242, 10.083, 9.647], [1.383, 1.446, 13.062], [4.597, 8.189, 5.887], [6.177, 4.528, 7.826], [0.676, 4.201, 8.452], [3.508, 1.45, 9.684], [8.748, 3.639, 7.728], [8.982, 10.395, 5.22], [8.866, 0.13, 17.927], [6.847, 6.31, 9.993], [1.889, 9.407, 6.788], [8.011, 6.479, 7.711], [9.909, 2.135, 9.587], [7.793, 0.615, 9.089], [2.155, 4.147, 9.149], [4.516, 2.015, 8.492], [1.881, 3.971, 12.608], [9.978, 0.842, 7.436], [9.97, 1.032, 5.82], [5.452, 10.163, 7.536], [8.366, 7.775, 5.397], [2.481, 2.744, 9.953], [2.732, 6.909, 7.093], [7.735, 8.134, 11.804], [0.962, 0.732, 5.212], [1.182, 9.321, 13.925], [2.508, 0.199, 9.299], [1.474, 8.918, 15.485], [9.45, 2.54, 5.461], [2.49, 1.681, 6.95], [4.284, 8.53, 13.68], [7.912, 9.303, 5.738], [6.576, 7.738, 10.746], [6.512, 9.062, 9.75], [9.066, 6.73, 6.452], [4.52, 7.217, 12.803], [4.341, 6.862, 6.748], [4.889, 5.607, 5.843], [0.757, 10.351, 12.77], [9.337, 5.275, 5.77], [9.705, 3.643, 9.024], [4.325, 1.107, 14.136], [0.046, 7.358, 6.782], [2.25, 5.272, 10.319], [8.861, 4.284, 10.26], [7.828, 9.237, 7.372], [9.606, 9.413, 22.301], [7.045, 4.305, 15.13], [1.144, 7.768, 18.434], [0.219, 0.663, 22.022], [6.937, 7.662, 23.392], [5.786, 2.413, 23.831], [4.346, 2.411, 22.312], [2.978, 9.404, 23.774], [6.507, 7.701, 19.034], [0.534, 5.913, 23.837], [4.003, 0.569, 18.222], [5.786, 5.916, 23.831], [4.802, 3.764, 13.791], [9.611, 2.219, 20.26], [6.938, 4.163, 23.397], [2.977, 5.907, 23.785], [9.473, 5.951, 20.122], [0.219, 4.161, 22.025], [9.603, 2.413, 22.304], [2.758, 7.831, 19.724], [2.941, 0.661, 21.826], [5.466, 4.161, 22.015], [2.978, 2.403, 23.79], [1.769, 5.217, 18.542], [9.605, 5.913, 22.3], [4.237, 2.384, 20.132], [0.534, 2.41, 23.841], [6.345, 0.295, 19.283], [3.993, 6.028, 20.12], [1.141, 0.858, 18.262], [4.153, 9.253, 20.191], [5.242, 9.389, 18.426], [4.667, 9.894, 15.021], [8.476, 1.998, 15.35], [8.381, 7.553, 19.68], [5.468, 7.659, 22.006], [4.349, 5.909, 22.311], [2.944, 7.649, 21.826], [8.225, 2.416, 23.769], [5.237, 6.113, 17.865], [1.643, 9.572, 19.962], [7.367, 2.608, 18.85], [1.686, 7.658, 23.411], [1.684, 4.158, 23.417], [8.194, 4.163, 21.812], [3.986, 7.705, 18.061], [9.055, 3.868, 15.597], [8.194, 0.667, 21.812], [6.935, 0.663, 23.395], [1.743, 2.823, 19.773], [2.57, 0.894, 19.642], [8.225, 9.413, 23.762], [0.615, 6.296, 17.204], [9.294, 9.316, 20.062], [8.201, 0.976, 19.611], [2.942, 4.15, 21.833], [0.535, 9.41, 23.838], [4.351, 9.409, 22.303], [7.048, 6.115, 17.029], [1.686, 0.659, 23.413], [9.665, 10.43, 12.667], [0.222, 7.663, 22.017], [5.537, 2.126, 18.324], [5.786, 9.413, 23.825], [8.226, 5.917, 23.764], [8.188, 8.235, 15.017], [8.196, 7.661, 21.81], [4.758, 4.149, 18.274], [4.606, 5.763, 16.01], [5.464, 0.663, 22.01], [3.216, 4.165, 19.675], [0.208, 9.7, 18.356], [7.671, 0.092, 12.027], [1.489, 9.726, 11.444], [9.927, 4.442, 17.312], [5.894, 1.651, 16.47], [8.135, 10.359, 15.857], [9.994, 2.916, 12.101], [2.911, 9.539, 15.889], [9.418, 5.991, 15.335], [6.804, 0.064, 13.968], [8.371, 4.874, 12.777], [9.274, 7.43, 17.696], [0.198, 9.528, 16.306], [1.423, 7.284, 15.702], [10.375, 3.966, 19.403], [3.56, 2.356, 12.659], [5.987, 9.396, 16.52], [0.247, 3.486, 14.605], [9.118, 6.824, 13.125], [8.277, 7.027, 16.246], [5.513, 5.1, 14.686], [6.372, 2.231, 14.452]]}, "structure_after_r2SCAN": {"cell_angstrom": [10.5, 10.5, 29.0], "elements": "O O O O O Si Si O Si Si Si O Si Si O O O Si O Si Si O O Si Si Si O O O O O Si O O O O O O O O Si O O O Si O O O O O O O O Si O O O Si Si O Si Si Si O Si O Si O O O O O Hf O O O Hf O Hf O O O O O O O Hf O O O Hf Hf O O O O Hf O O O O O O Hf Hf O Hf O Hf O O Hf O O Hf Hf O O Hf O Hf O Hf O Hf O Hf O O Hf O Hf O O Hf O O O O O O O Hf Hf Gd O O O Gd O O O O O O O O Gd Gd O O Gd Ge Ge Gd", "tags": "101011000000111100101101001100010011001110100001010111001011010010110110211222221212112212212221212111111112222111222112211211122212121221211211111111111111111111111", "positions_angstrom": [[5.178, 7.677, 11.366], [6.463, 9.793, 5.159], [7.642, 2.322, 12.008], [7.145, 3.904, 5.54], [5.925, 6.283, 13.429], [9.422, 0.77, 8.914], [5.062, 9.721, 5.997], [4.737, 3.018, 6.083], [2.286, 0.317, 6.077], [1.471, 7.931, 7.346], [6.609, 5.971, 8.432], [3.157, 4.156, 7.813], [2.063, 5.504, 11.914], [8.703, 3.547, 11.794], [1.383, 8.266, 8.966], [0.685, 6.227, 12.207], [5.326, 6.929, 8.057], [5.747, 4.28, 6.275], [3.366, 6.219, 12.561], [3.699, 2.698, 7.273], [1.31, 9.671, 9.802], [4.346, 1.117, 10.951], [3.79, 0.089, 5.441], [0.81, 2.916, 13.096], [8.681, 3.822, 6.108], [6.807, 9.943, 8.426], [10.203, 10.088, 9.672], [1.517, 1.38, 13.038], [4.597, 8.189, 5.887], [6.177, 4.528, 7.826], [0.676, 4.201, 8.452], [3.49, 1.407, 9.653], [8.748, 3.639, 7.728], [8.982, 10.395, 5.22], [9.138, 0.019, 17.813], [6.865, 6.271, 9.988], [1.889, 9.407, 6.788], [8.011, 6.479, 7.711], [9.908, 2.135, 9.56], [7.779, 0.634, 9.057], [2.166, 4.128, 9.144], [4.516, 2.015, 8.492], [2.028, 3.916, 12.539], [9.978, 0.842, 7.436], [9.97, 1.032, 5.82], [5.452, 10.163, 7.536], [8.366, 7.775, 5.397], [2.468, 2.702, 9.908], [2.732, 6.909, 7.093], [7.862, 8.079, 11.726], [0.962, 0.732, 5.212], [1.536, 9.244, 13.86], [2.465, 0.184, 9.236], [1.759, 8.789, 15.417], [9.45, 2.54, 5.461], [2.49, 1.681, 6.95], [4.489, 8.44, 13.744], [7.912, 9.303, 5.738], [6.646, 7.714, 10.728], [6.573, 9.024, 9.722], [9.066, 6.73, 6.452], [4.674, 7.161, 12.82], [4.341, 6.862, 6.748], [4.889, 5.607, 5.843], [0.926, 10.28, 12.81], [9.337, 5.275, 5.77], [9.714, 3.65, 9.022], [4.505, 1.01, 14.096], [0.046, 7.358, 6.782], [2.349, 5.253, 10.293], [8.917, 4.28, 10.292], [7.828, 9.237, 7.372], [9.835, 9.279, 22.14], [7.191, 4.232, 15.135], [1.366, 7.625, 18.312], [0.448, 0.529, 21.86], [7.167, 7.528, 23.231], [6.015, 2.279, 23.67], [4.576, 2.277, 22.15], [3.207, 9.27, 23.612], [6.732, 7.58, 18.966], [0.763, 5.779, 23.676], [4.272, 0.43, 18.088], [6.016, 5.782, 23.67], [4.972, 3.717, 13.735], [9.863, 2.049, 20.114], [7.167, 4.029, 23.236], [3.206, 5.774, 23.624], [9.697, 5.841, 19.984], [0.449, 4.027, 21.863], [9.832, 2.279, 22.142], [2.985, 7.716, 19.589], [3.17, 0.527, 21.665], [5.696, 4.027, 21.854], [3.207, 2.269, 23.629], [2.009, 5.083, 18.376], [9.834, 5.779, 22.139], [4.48, 2.248, 19.979], [0.764, 2.276, 23.68], [6.588, 0.175, 19.184], [4.232, 5.889, 19.945], [1.415, 0.711, 18.094], [4.371, 9.14, 20.06], [5.505, 9.258, 18.344], [4.912, 9.836, 15.042], [8.696, 1.954, 15.187], [8.611, 7.439, 19.562], [5.697, 7.525, 21.844], [4.578, 5.775, 22.149], [3.173, 7.515, 21.664], [8.454, 2.283, 23.608], [5.435, 6.007, 17.805], [1.882, 9.444, 19.809], [7.62, 2.465, 18.691], [1.915, 7.524, 23.249], [1.914, 4.024, 23.256], [8.423, 4.029, 21.651], [4.222, 7.607, 17.963], [9.22, 3.834, 15.47], [8.423, 0.533, 21.651], [7.164, 0.53, 23.233], [2.004, 2.676, 19.604], [2.822, 0.754, 19.484], [8.454, 9.28, 23.6], [0.837, 6.183, 17.077], [9.532, 9.195, 19.928], [8.439, 0.835, 19.484], [3.171, 4.017, 21.672], [0.764, 9.277, 23.677], [4.58, 9.275, 22.142], [7.213, 6.084, 16.919], [1.916, 0.525, 23.251], [9.822, 10.299, 12.872], [0.451, 7.53, 21.855], [5.783, 1.989, 18.216], [6.016, 9.279, 23.663], [8.455, 5.783, 23.603], [8.403, 8.155, 14.883], [8.425, 7.527, 21.648], [5.013, 4.002, 18.147], [4.75, 5.681, 15.965], [5.694, 0.529, 21.848], [3.448, 4.022, 19.513], [0.453, 9.573, 18.237], [7.877, -0.013, 11.994], [1.512, 9.696, 11.4], [10.115, 4.361, 17.169], [6.146, 1.412, 16.368], [8.415, 10.294, 15.736], [10.159, 2.83, 12.019], [3.162, 9.432, 15.89], [9.612, 5.937, 15.26], [6.942, -0.055, 13.887], [8.587, 4.725, 12.884], [9.486, 7.366, 17.593], [0.445, 9.375, 16.196], [1.685, 7.152, 15.59], [10.584, 3.836, 19.256], [3.719, 2.282, 12.655], [6.251, 9.227, 16.459], [0.434, 3.459, 14.53], [9.267, 6.783, 13.075], [8.466, 6.986, 16.162], [5.682, 5.041, 14.651], [6.555, 2.154, 14.372]]}, "run_times": ["melt and quench of 2 cells with the learned potential PET-MAD, 64 runs (165 atoms): 3,140 to 6,475 s each on 4 vCPUs (AMD EPYC, Intel Xeon).", "r²SCAN relaxation in VASP, 128 runs (165 atoms): 1,196 to 7,557 s each on 16 vCPUs (AMD EPYC, Intel Xeon).", "HSE06 single point in VASP, 4 runs (165 atoms): 1,632 to 2,377 s each on 16 vCPUs (AMD EPYC)."]}